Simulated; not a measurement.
{"title": "Dissociative adsorption, on Ru(0001), with a quarter layer of O in hcp hollows (2×2): N₂H₄ dissociates at a bond to H", "sort": "dissociative adsorption", "process": "Steps of this sort occur in chemical vapour and atomic layer deposition. These molecules and this surface are one of many combinations that were calculated for comparison, and need not be a working process.", "equation": "N₂H₄ → NHNH₂* + H*", "notation": "A star marks what is bound to the surface.", "surface": "Ru(0001), with a quarter layer of O in hcp hollows (2×2)", "molecules": ["N₂H₄, hydrazine"], "series": [{"series": "on several surfaces: N₂H₄ dissociates at a bond to H", "what_changes": "the surface", "here": "Ru(0001), with a quarter layer of O in hcp hollows (2×2)"}, {"series": "on Ru(0001), with a quarter layer of O in hcp hollows (2×2): HY dissociates at a bond to H", "what_changes": "the molecule HY", "here": "N₂H₄"}], "method": {"slab": "The slab was cut from the bulk crystal, with 4 atomic layers. The lowest 2 are held at the bulk's places. The cell has r²SCAN+rVV10's own lattice constants. For this record DFT relaxed all but the 32 held atoms of the slab's 68 (Ru₆₄O₄), in a periodic cell of 10.79 by 10.79 Å at 120° (1.01 nm²) that is 22.5 Å high.", "dft": "Plane-wave PAW DFT in our DFT code, with a cutoff of 540 eV (around which the plane waves fade out), a 3×3 mesh of k-points shifted from Γ by 0.5 and 0.5 of a step, Gaussian smearing of 0.2 eV and a dipole correction. Each gas is one molecule in a box, at the same cutoff. Structures were converged on r²SCAN+rVV10's own forces, to 0.03 eV/Å unless a doubt says otherwise, by our optimiser, in which a learned potential only chooses the next point. Each energy is then a single point with a search for lower electronic states, magnetic ones included. The values in rev-vdW-DF2 and RPBE are such single points on r²SCAN+rVV10's structures, and not those methods' own minima or saddles. RPBE has no dispersion term, so can put a state that dispersion binds, as it does a large adsorbed molecule, far too high.", "search": "Paths were searched with the potential PET-MAD (PET-MAD-S 1.6, learned from r²SCAN without spin), with D3(BJ) added. From 8 choices of reacting atoms it relaxed 200 poses with the bonds half made, tried to climb from 32 of them to saddles, and drove the bonds from 20 other starts, and found 46 paths, repeats included. The choices were of these sorts: with the molecule's H brought to an O atom bonded to three Ru, and its N to a Ru atom bonded to nine Ru; with the molecule's H brought to an O atom bonded to three Ru, and its N to a Ru atom bonded to one O and nine Ru; over one Ru atom; with the molecule's H brought to a Ru atom bonded to one O and nine Ru, and its N to a Ru atom bonded to nine Ru; with the molecule's H brought to a Ru atom bonded to nine Ru, and its N to a Ru atom bonded to one O and nine Ru; with the molecule's H brought to a Ru atom bonded to one O and nine Ru, and its N to a Ru atom bonded to one O and nine Ru. A second learned potential made 163 further searches for saddles and relaxed 200 poses of the adsorbed gas. The path that is given began as the second potential's proposal. 9 of the lowest paths were then tried in DFT. The record gives one that runs downhill from the gas if there is one, and otherwise the lowest, preferring those without side reactions. Each saddle has a negative curvature in DFT, and was followed down on both sides. A lower path, or another reaction altogether, may exist. Any barrier between the gas and the path's start wasn't searched for in DFT.", "zero_point_terms": "They are harmonic, from the vibrations of 10 atoms at and around the reacting bonds, with all the others held. Each is for r²SCAN+rVV10's own states, and needn't suit a method whose value is between others.", "warnings": "The optimiser's points go through the program's interface for dynamics, which can warn of a trajectory's energy whenever the search jumps to an unrelated structure. A real change of electronic state at a given structure shows against its single point, and is then listed as a doubt."}, "known_errors": ["This sort of step missed our check against measurements. Against 10 barriers from the gas to the dissociation of H₂, CH₄ and NH₃ on elemental metals, derived from experiments, r²SCAN+rVV10 was off by 0.34 eV on average (55% of their mean size), and too low in 9. Of 24 differences over 0.3 eV between those cases, r²SCAN+rVV10 had the right sign in 24, and was off by 0.26 eV (35%) on average. Most of the references are for a rigid face, where ours relaxes. That of H₂ on Ru is on the way in from the gas, where ours is a later saddle. No precursor was checked.", "In 97 random steps of this kind, searched with one potential, a second search with twice the tries found a path more than 0.1 eV lower, or one with no barrier, in 16, where barriers averaged 0.9 eV. Three slower ones hadn't ended, and neither search can find a mechanism that wasn't among its routes.", "On our structures, mostly of non-metals, VASP's single points repeated 133 of r²SCAN+rVV10's barriers to 0.008 eV on average (1% of their mean size), and 159 reaction energies to 0.012 eV (1%). A finer k-mesh moved such values by under 0.01 eV on average (under 1%), and by 0.17 eV at most.", "Energies are electronic ones, extrapolated to no smearing, with no zero-point, thermal or entropy terms and no spin–orbit coupling. They hold for this slab and coverage, and the slab's size wasn't varied for this case."], "reacting_bonds": {"site_and_mechanism": "with the molecule's H brought to an O atom bonded to three Ru, and its N to a Ru atom bonded to one O and nine Ru", "bonds_to_break": ["H71–N69"], "pairs_that_the_search_drew_together": ["H71–O66", "N69–Ru52"]}, "outcome": "One saddle was found on the path.", "values": [{"quantity": "barrier", "definition": "The energy of the saddle less that of the adsorbed complex. The path itself starts 0.08 eV above the latter, and no barrier between those two was calculated.", "eV": {"r²SCAN+rVV10": 0.52, "rev-vdW-DF2": 0.43, "RPBE": 0.61}, "agreement": "The slab's 2 methods with dispersion span 0.09 eV, or 17% of r²SCAN+rVV10's value.", "zero_point_term_to_add_eV": {"r²SCAN+rVV10": -0.16}}, {"quantity": "saddle's energy from the gas", "definition": "The energy of the saddle less that of the reactants apart. It's negative where the saddle lies below the gas's level.", "eV": {"r²SCAN+rVV10": -1.31, "rev-vdW-DF2": -1.23, "RPBE": -0.24}, "agreement": "The slab's 2 methods with dispersion agree on the sign, and span 0.08 eV, or 6% of r²SCAN+rVV10's value. RPBE, without dispersion, has the same sign as r²SCAN+rVV10.", "zero_point_term_to_add_eV": {"r²SCAN+rVV10": -0.07}}, {"quantity": "reverse barrier", "definition": "The energy of the saddle less that of the path's end.", "eV": {"r²SCAN+rVV10": 0.06, "rev-vdW-DF2": 0.04, "RPBE": 0.06}, "agreement": "The slab's 2 methods with dispersion span 0.02 eV.", "zero_point_term_to_add_eV": {"r²SCAN+rVV10": -0.09}}, {"quantity": "adsorption energy", "definition": "The energy of the adsorbed complex less that of the reactants apart. It's negative where the gas binds, before it reacts. Only places near the reacting sites were searched.", "eV": {"r²SCAN+rVV10": -1.83, "rev-vdW-DF2": -1.66, "RPBE": -0.85}, "agreement": "The slab's 2 methods with dispersion agree on the sign, and span 0.17 eV, or 9% of r²SCAN+rVV10's value. RPBE, without dispersion, has the same sign as r²SCAN+rVV10.", "zero_point_term_to_add_eV": {"r²SCAN+rVV10": 0.09}}, {"quantity": "reaction energy", "definition": "The energy of the path's end less that of the reactants apart. It's negative where the step releases energy. The product is the minimum in which this path ends, and may not be the lowest.", "eV": {"r²SCAN+rVV10": -1.37, "rev-vdW-DF2": -1.26, "RPBE": -0.3}, "agreement": "The slab's 2 methods with dispersion agree on the sign, and span 0.11 eV, or 8% of r²SCAN+rVV10's value. RPBE, without dispersion, has the same sign as r²SCAN+rVV10.", "zero_point_term_to_add_eV": {"r²SCAN+rVV10": 0.02}}, {"quantity": "reaction energy to the lowest product found", "definition": "The same equation's energy, to the lowest product of a separate search over sites and conformers, which a learned potential proposed and DFT relaxed. No path to that product was calculated. This case's series take this value. Its route or site, before it relaxed: with the molecule's H brought to a Ru atom bonded to nine Ru, and its N to a Ru atom bonded to one O and nine Ru. In it N69 is bonded to H72, N70, Ru53 and Ru52; H71 is bonded to Ru64, Ru59 and Ru63.", "eV": {"r²SCAN+rVV10": -2.33, "rev-vdW-DF2": -2.09, "RPBE": -0.93}, "agreement": "The slab's 2 methods with dispersion agree on the sign, and span 0.24 eV, or 10% of r²SCAN+rVV10's value. RPBE, without dispersion, has the same sign as r²SCAN+rVV10."}], "rate_constants": {"about": "log₁₀ of rates in s⁻¹ over one saddle at one site, by harmonic transition-state theory. Each takes its method's energies, and r²SCAN+rVV10's quantum vibrations of the atoms that the zero-point terms cover, with those under 50 cm⁻¹ raised to that. The spread is that of the methods with dispersion. It isn't the whole error, since tunnelling, other paths, anharmonic motion and the other atoms' entropy are left out. None is given where a barrier is too low for the theory, or from a molecule that the method binds by under 3kT. They haven't been checked against measurements, and aren't rates of growth or etching.", "tables": [{"of": "From the adsorbed complex over the saddle. The molecule can desorb instead, so this doesn't rank gases by how readily they react.", "rates": [{"celsius": 100, "log10_per_second": {"r²SCAN+rVV10": 7.4, "rev-vdW-DF2": 8.6, "RPBE": 6.2}, "spread_in_decades": 1.2}, {"celsius": 200, "log10_per_second": {"r²SCAN+rVV10": 8.4, "rev-vdW-DF2": 9.3, "RPBE": 7.5}, "spread_in_decades": 0.9}, {"celsius": 300, "log10_per_second": {"r²SCAN+rVV10": 9.1, "rev-vdW-DF2": 9.9, "RPBE": 8.3}, "spread_in_decades": 0.8}, {"celsius": 400, "log10_per_second": {"r²SCAN+rVV10": 9.6, "rev-vdW-DF2": 10.2, "RPBE": 8.9}, "spread_in_decades": 0.6}]}]}, "states": {"about": "All of these are r²SCAN+rVV10's, unless a key names another method. An atom's number is its place in the cell, and a bonded neighbour is any atom within about 1.3 times the sum of the covalent radii, which at a saddle can be a mere contact. Energies count from the surface before the step, with any arriving gas far away. An imaginary wavenumber is from DFT's curvature along a direction that the optimiser's model gave, so its size is a lower limit. Stiff vibrations are the harmonic ones above 1300 cm⁻¹, of the atoms around the reacting bonds alone. Where a molecule has no bound empty level, its LUMO is a state of its box. A d band's centre is taken from 10 eV below the Fermi level to 5 eV above. The dipole is the whole cell's, and is positive where its positive end is on top.", "in_order": [{"state": "the surface before the step", "is": "a minimum", "bonded_neighbours_Å": {"Ru52": "O66 2.00, 9 Ru at 2.54 to 2.86", "O66": "Ru51 2.00, Ru63 2.00, Ru52 2.00"}, "bader_charges_e": {"Ru52": 0.24, "O66": -0.93}, "work_function_eV": 5.29, "d_band_centres_from_the_fermi_level_eV": {"Ru52": -1.88}, "dipole_e_Å": -0.09}, {"state": "the arriving gas", "is": "a molecule of N₂H₄", "lengths_Å": {"H71–N69": 1.02}, "stiff_vibrations_per_cm": [1304, 1337, 1673, 1687, 3441, 3454, 3547, 3553], "bonded_neighbours_Å": {"N69": "H72 1.01, H71 1.02, N70 1.43", "H71": "N69 1.02"}, "bader_charges_e": {"N69": -0.69, "H71": 0.33}, "homo_lumo_gap_eV": {"r²SCAN+rVV10": 5.77}}, {"state": "the adsorbed complex", "is": "a minimum off the path, the lowest that was found with the gas whole, which may lie at another site", "energy_eV": -1.83, "lengths_Å": {"H71–N69": 1.02, "N69–Ru64": 2.18, "H72–Ru64": 2.67}, "stiff_vibrations_per_cm": [1482, 1610, 1673, 3403, 3416, 3468, 3489], "bonded_neighbours_Å": {"Ru64": "N69 2.18, 9 Ru at 2.59 to 2.72", "N69": "H72 1.02, H71 1.02, N70 1.45, Ru64 2.18", "H71": "N69 1.02", "H72": "N69 1.02"}, "bader_charges_e": {"Ru64": 0.14, "N69": -0.73, "H71": 0.42, "H72": 0.41, "sum over the atoms from the gas": 0.2}, "work_function_eV": 4.83, "dipole_e_Å": 0.17, "other_bonds_since_the_reactants": "Ru64–N69 formed"}, {"state": "the path's start", "is": "a minimum", "energy_eV": -1.75, "lengths_Å": {"H71–N69": 1.03, "H71–O66": 2.07, "N69–Ru52": 2.2}, "other_bonds_since_the_reactants": "Ru56–N70 and Ru62–O66 formed, and Ru52–O66 parted"}, {"state": "the saddle", "is": "a saddle", "energy_eV": -1.31, "lengths_Å": {"H71–N69": 1.35, "H71–O66": 1.17, "N69–Ru52": 2.11}, "imaginary_wavenumber_per_cm": 943, "stiff_vibrations_per_cm": [1346, 1396, 1485, 1606, 3390, 3454, 3478], "bonded_neighbours_Å": {"Ru52": "N69 2.11, 9 Ru at 2.58 to 2.83", "O66": "H71 1.17, Ru51 2.07, Ru63 2.07", "N69": "H72 1.02, H71 1.35, N70 1.46, Ru52 2.11", "H71": "O66 1.17, N69 1.35"}, "bader_charges_e": {"Ru52": 0.19, "O66": -1.06, "N69": -0.76, "H71": 0.57, "sum over the atoms from the gas": 0.27}, "work_function_eV": 4.3, "dipole_e_Å": 0.46, "other_bonds_since_the_reactants": "Ru56–N70 formed, and Ru52–O66 parted"}, {"state": "the path's end", "is": "a minimum", "energy_eV": -1.37, "lengths_Å": {"H71–N69": 1.73, "H71–O66": 1.01, "N69–Ru52": 2.09}, "stiff_vibrations_per_cm": [1387, 1605, 2837, 3388, 3445, 3477], "bonded_neighbours_Å": {"Ru52": "N69 2.09, 9 Ru at 2.59 to 2.80", "O66": "H71 1.01, Ru63 2.10, Ru51 2.12", "N69": "H72 1.02, N70 1.46, Ru52 2.09", "H71": "O66 1.01"}, "bader_charges_e": {"Ru52": 0.21, "O66": -1.11, "N69": -0.73, "H71": 0.61, "sum over the atoms from the gas": 0.32}, "work_function_eV": 4.42, "dipole_e_Å": 0.4, "other_bonds_since_the_reactants": "Ru56–N70 formed, and Ru52–O66 parted"}]}, "structures": {"about": "Positions in Å of the reacting groups and the atoms that hold them, with the vacuum along +z. The slab is periodic in its plane, so two bonded atoms may be printed a cell apart. The minima and saddles are r²SCAN+rVV10's.", "the path's start": "Ru51 -1.34 5.36 12.31; Ru52 -2.69 7.82 12.35; Ru56 -0.05 7.77 12.31; Ru62 -2.70 3.21 12.31; Ru63 -4.04 5.41 12.38; O66 -2.68 4.76 13.74; N69 -2.05 7.57 14.44; N70 -0.62 7.85 14.43; H71 -2.19 6.57 14.63; H72 -2.52 8.13 15.15; H73 -0.48 8.82 14.72; H74 -0.13 7.23 15.08", "the saddle": "Ru51 -1.33 5.35 12.30; Ru52 -2.69 7.83 12.34; Ru56 -0.06 7.76 12.32; Ru62 -2.70 3.15 12.28; Ru63 -4.04 5.41 12.37; O66 -2.65 5.11 13.88; N69 -2.13 7.48 14.35; N70 -0.70 7.73 14.41; H71 -2.43 6.16 14.32; H72 -2.60 8.05 15.06; H73 -0.51 8.65 14.81; H74 -0.24 7.02 14.98", "the path's end": "Ru51 -1.35 5.37 12.31; Ru52 -2.67 7.83 12.36; Ru56 -0.05 7.77 12.31; Ru62 -2.70 3.13 12.27; Ru63 -4.04 5.42 12.36; O66 -2.68 5.09 13.93; N69 -2.10 7.64 14.35; N70 -0.65 7.83 14.39; H71 -2.55 5.98 14.40; H72 -2.51 8.34 14.96; H73 -0.40 8.73 14.78; H74 -0.22 7.09 14.95"}, "run_times": ["search for the step's paths with the learned potential PET-MAD and D3(BJ) (74 atoms): 2,286 s on 16 vCPUs (AMD EPYC).", "first guesses at the step's saddles with the learned potential PET-MAD and D3(BJ) (74 atoms): 332 s on 16 vCPUs (AMD EPYC).", "searches for saddles and their ends with a learned potential, and not DFT, 3 runs (74 atoms): 11 to 43 s each on one shared H100.", "turning groups about their bonds, with no energies: 2 s on 4 vCPUs (AMD EPYC).", "relaxations with a learned potential, and not DFT, 2 runs (74 atoms): 19 to 40 s each on one shared H100.", "checks of the proposed structures with the learned potential PET-MAD and D3(BJ), 2 runs (74 atoms): 19 to 127 s each on 8 vCPUs (AMD EPYC).", "r²SCAN+rVV10 relaxation in our DFT code, with the learned potential PET-MAD choosing the steps, 9 runs (68 to 74 atoms): 113 to 359 s each on 16 vCPUs (AMD EPYC, Intel Xeon, Intel Xeon 6975P-C, Intel Xeon Platinum 8488C).", "r²SCAN+rVV10 single point in our DFT code, with a search for lower electronic states, 12 runs (68 to 74 atoms): 671 to 2,256 s each on 16 vCPUs (AMD EPYC, AMD EPYC 9755, Intel Xeon, Intel Xeon 6975P-C).", "r²SCAN+rVV10 relaxation of a molecule in our DFT code, with the learned potential PET-MAD choosing the steps (6 atoms): 19 s on 8 vCPUs (AMD EPYC).", "r²SCAN+rVV10 single point of a molecule in our DFT code, with a search for lower electronic states (6 atoms): 15 s on 8 vCPUs (AMD EPYC).", "r²SCAN+rVV10 search for saddles and their ends in our DFT code, with the learned potential PET-MAD choosing the steps (74 atoms): 5,248 s on 16 vCPUs (Intel Xeon 6975P-C).", "search for the lowest product with the learned potential PET-MAD and D3(BJ) (74 atoms): 347 s on 16 vCPUs (AMD EPYC).", "rev-vdW-DF2 single point in our DFT code, with a search for lower electronic states, 2 runs (68 to 74 atoms): 285 to 288 s each on 16 vCPUs (AMD EPYC).", "RPBE single point in our DFT code, with a search for lower electronic states, 2 runs (68 to 74 atoms): 258 to 465 s each on 16 vCPUs (AMD EPYC, Intel Xeon).", "rev-vdW-DF2 single point of a molecule in our DFT code, with a search for lower electronic states (6 atoms): 17 s on 8 vCPUs (AMD EPYC).", "RPBE single point of a molecule in our DFT code, with a search for lower electronic states (6 atoms): 12 s on 8 vCPUs (AMD EPYC).", "rev-vdW-DF2 single points on 3 structures in our DFT code, with a search for lower electronic states (74 atoms): 932 s on 16 vCPUs (AMD EPYC).", "RPBE single points on 3 structures in our DFT code, with a search for lower electronic states (74 atoms): 1,389 s on 16 vCPUs (Intel Xeon).", "r²SCAN+rVV10 force constants by finite differences in our DFT code, 4 runs (68 to 74 atoms): 1,047 to 2,263 s each on 16 vCPUs (AMD EPYC, Intel Xeon).", "r²SCAN+rVV10 force constants by finite differences in our DFT code (6 atoms): 100 s on 8 vCPUs (AMD EPYC)."]}